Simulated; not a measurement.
{"formula": "Y6RuIn2", "space_group": "Pmm2", "property": "magnetic ground state among collinear orders", "method": {"name": "r²SCAN", "program": "dft", "known_error": "On metals with no moment on V to Ni or in an f shell in our tests, it told rightly whether a magnet has a net moment or is an antiferromagnet in 4 of 7, gave moments to 7 of 18 that have no magnetic order, and made weak magnets' moments several times too large. Its competing phases and elements may have used any of our builds. Put on one zero, their energies agreed within 0.13 meV per atom in nine of ten, but about one magnetic run in fifty ended in another state."}, "notes": ["The moments are spins alone, and a site's is that within a sphere whose radius is about 0.4 of its atom's shortest bond.", "A label such as Y2 counts that element's sites, in the structure's order.", "The polarisation is averaged over about 0.1 eV.", "r²SCAN can give a metal moments that are too large, or that the real one lacks, and can choose the wrong order."], "caution": "Some of these results are doubtful; see the notes after them.", "values": {"magnetic_order": "ferromagnetic", "kind_of_order_is_decided_in_this_method": false, "net_moment_μB_per_formula_unit": 2.03, "magnetisation_T": 0.095, "site_moments_μB": {"Y2": 0.13, "Y1": 0.27, "Y5": 0.18, "Y6": 0.26, "Y4": 0.11, "Y3": 0.1, "Y8": 0.08, "Y7": 0.1, "Ru2": -0.1, "Ru1": -0.07, "In1": -0.08, "In2": -0.08}, "spin_polarisation_at_fermi_level_percent": 21, "list_of_orders": [{"order": "parallel spins", "energy_meV_per_magnetic_atom": 0}, {"order": "spins opposed in all of the Ru–Y pairs at 3.44 Å (0.1 μB on Y)", "energy_meV_per_magnetic_atom": 32}, {"order": "no moments", "energy_meV_per_magnetic_atom": 62}]}, "structure": {"cell": {"a": 3.926, "b": 14.882, "c": 8.582}, "sites": [["Y", "1a", 0, 0, 0], ["Y", "1b", 0, 0.5, 0.4981], ["Y", "1c", 0.5, 0, 0.3584], ["Y", "1d", 0.5, 0.5, 0.8649], ["Y", "2g", 0, 0.1983, 0.4008], ["Y", "2g", 0, 0.2987, 0.899], ["Y", "2h", 0.5, 0.1178, 0.7193], ["Y", "2h", 0.5, 0.379, 0.2176], ["Ru", "1a", 0, 0, 0.5854], ["Ru", "1b", 0, 0.5, 0.1181], ["In", "2h", 0.5, 0.1661, 0.0992], ["In", "2h", 0.5, 0.333, 0.6003]], "relaxed_in": "r²SCAN", "starting_structure": "a calculated one from the Alexandria database"}, "ground_state": {"method": "r²SCAN", "program": "dft", "energy_above_hull_meV_per_atom": 34}, "notes_on_the_results": {"notes": ["By their coarse meshes of k-points, the list's energies can be several meV off.", "The crystal's relaxation began in space group P-62m with 9 atoms in the primitive cell, and didn't keep that symmetry.", "The magnetic order is undecided, since the lowest states are too close to rank with confidence. One of them has a net moment of 2.7 μB per formula unit, and the values are for another.", "This is the lowest state found from eight collinear starts. The list's distances and energies, per magnetic atom, are from rougher runs with fewer k-points, on the structure relaxed from parallel spins. Most of the moment lies outside the spheres of the atoms that count as magnetic, so these energies aren't couplings between those atoms' spins. The atoms that count as magnetic here are 5/12 of the Y."]}}